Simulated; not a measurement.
{"formula": "NaBiO3", "space_group": "R-3", "property": "formation and cohesive energy", "units": {"formation energy": "eV per atom", "cohesive energy": "eV per atom"}, "notes": ["The measured volume is a single paper's, mostly at room temperature, and other papers' can differ from it by 1 or 2%.", "These energies are for 0 K, without zero-point motion, and without spin–orbit coupling unless their method names it.", "The starting structure is a measured one from the Crystallography Open Database, with 10 atoms in the primitive cell.", "A method without structure_from relaxed the crystal itself. Its time sums all of its runs on this crystal, with any search of magnetic orders. A method with structure_from starts from that ground state, whose runs its time leaves out, and so does one with relaxed_again_from, which then relaxes the crystal by its own method. Runs on elements and free atoms, which many crystals share, are mostly left out too. Machines differ, so like runs' times can differ severalfold. K-points are counted before symmetry."], "calculated": {"the local density approximation": [{"method": "LDA", "program": "our DFT code", "notes": ["Its PAW files were made for PBE, and in tests two programs' LDA formation energies typically differed by 0.01 eV per atom, and by 0.02 in oxides."], "values": {"formation energy": -1.407}, "volume_above_measured_percent": -3.8, "vCPU_hours": 0.036, "longest_run": "Our DFT code, LDA single point (10 atoms, 320 k-points): 7 s on 4 vCPUs (Intel Xeon)"}], "GGAs": [{"method": "BLYP", "program": "our DFT code", "values": {"formation energy": -1.166}, "volume_above_measured_percent": 9.3, "vCPU_hours": 0.059, "longest_run": "Our DFT code, BLYP single point (10 atoms, 4×4×4 k-mesh, spin-polarised): 13 s on 4 vCPUs (Intel Xeon)"}, {"method": "PBE", "program": "VASP 6.6.1", "values": {"formation energy": -1.145}, "volume_above_measured_percent": 5.8}, {"method": "PBE", "program": "our DFT code", "values": {"formation energy": -1.15}, "volume_above_measured_percent": 5.7, "vCPU_hours": 0.038, "longest_run": "Our DFT code, PBE single point (10 atoms, 320 k-points): 8 s on 4 vCPUs (Intel Xeon)"}, {"method": "PBEsol", "program": "our DFT code", "values": {"formation energy": -1.209}, "volume_above_measured_percent": 1.3, "vCPU_hours": 0.038, "longest_run": "Our DFT code, PBEsol single point (10 atoms, 320 k-points): 8 s on 4 vCPUs (Intel Xeon)"}, {"method": "PBEsol", "program": "VASP 6.6.1", "values": {"formation energy": -1.206}, "volume_above_measured_percent": 1.7}, {"method": "revPBE", "program": "our DFT code", "values": {"formation energy": -1.036}, "volume_above_measured_percent": 10.0, "vCPU_hours": 0.046, "longest_run": "Our DFT code, revPBE single point with band energies (10 atoms, 4×4×4 k-mesh, bands at 41 k-points): 12 s on 4 vCPUs (Intel Xeon)"}, {"method": "RPBE", "program": "our DFT code", "values": {"formation energy": -1.034}, "volume_above_measured_percent": 10.8, "vCPU_hours": 0.042, "longest_run": "Our DFT code, RPBE single point (10 atoms, 245 k-points): 8 s on 4 vCPUs (Intel Xeon)"}], "GGAs with dispersion forces": [{"method": "BEEF-vdW", "program": "VASP 6.6.1", "values": {"formation energy": -1.179}, "volume_above_measured_percent": 6.5}, {"method": "optB86b-vdW", "program": "VASP 6.6.1", "values": {"formation energy": -1.28}, "volume_above_measured_percent": 2.0}, {"method": "optB88-vdW", "program": "VASP 6.6.1", "values": {"formation energy": -1.325}, "volume_above_measured_percent": 2.5}, {"method": "PBE+D3", "program": "our DFT code", "values": {"formation energy": -1.226}, "volume_above_measured_percent": 1.4, "vCPU_hours": 0.039, "longest_run": "Our DFT code, PBE+D3 single point (10 atoms, 320 k-points): 8 s on 4 vCPUs (Intel Xeon)"}, {"method": "rev-vdW-DF2", "program": "VASP 6.6.1", "values": {"formation energy": -1.258}, "volume_above_measured_percent": 2.5}, {"method": "revPBE+D3", "program": "our DFT code", "values": {"formation energy": -1.179}, "volume_above_measured_percent": 1.5, "vCPU_hours": 0.046, "longest_run": "Our DFT code, revPBE+D3 single point (10 atoms, 4×4×4 k-mesh, spin-polarised): 13 s on 4 vCPUs (Intel Xeon)"}, {"method": "rVV10", "program": "VASP 6.6.1", "values": {"formation energy": -1.285}, "volume_above_measured_percent": 3.7}, {"method": "vdW-DF-cx", "program": "VASP 6.6.1", "values": {"formation energy": -1.234}, "volume_above_measured_percent": 2.7}, {"method": "vdW-DF2", "program": "VASP 6.6.1", "values": {"formation energy": -1.321}, "volume_above_measured_percent": 8.5}, {"method": "vdW-DF3-opt2", "program": "VASP 6.6.1", "values": {"formation energy": -1.286}, "volume_above_measured_percent": 1.6}], "meta-GGAs": [{"method": "LAK", "program": "VASP 6.6.1", "values": {"formation energy": -1.244}, "volume_above_measured_percent": 0.4}, {"method": "MS2", "program": "VASP 6.6.1", "values": {"formation energy": -1.214}, "volume_above_measured_percent": 0.3}, {"method": "revTPSS", "program": "VASP 6.6.1", "notes": ["In our tests this functional took one or more elements, which it isn't run on, to energies that seem too low by over 0.1 eV per atom. A compound could do the same."], "values": {"formation energy": -1.19}, "volume_above_measured_percent": 3.3}, {"method": "r²SCAN", "program": "our DFT code", "values": {"formation energy": -1.276, "cohesive energy": 3.65}, "volume_above_measured_percent": 0.1, "vCPU_hours": 0.047, "longest_run": "Our DFT code, r²SCAN single point (10 atoms, 320 k-points): 9 s on 4 vCPUs (Intel Xeon)"}, {"method": "r²SCAN", "program": "VASP 6.6.1", "values": {"formation energy": -1.279, "cohesive energy": 3.63}, "volume_above_measured_percent": -0.1}, {"method": "r²SCAN", "program": "ABINIT 10.8.3", "notes": ["With this program's PAW files, the formation energies of some oxides, nitrides and fluorides lay 0.04 to 0.07 eV per atom from another program's in tests."], "values": {"formation energy": -1.257}, "volume_above_measured_percent": 0.7}, {"method": "r²SCAN+D3", "program": "our DFT code", "values": {"formation energy": -1.319}, "volume_above_measured_percent": -1.7, "vCPU_hours": 0.05, "longest_run": "Our DFT code, r²SCAN+D3 single point (10 atoms, 4×4×4 k-mesh, spin-polarised): 13 s on 4 vCPUs (Intel Xeon)"}, {"method": "r²SCAN+D4", "program": "our DFT code", "values": {"formation energy": -1.315}, "volume_above_measured_percent": -1.1, "vCPU_hours": 0.043, "longest_run": "Our DFT code, r²SCAN+D4 single point (10 atoms, 320 k-points): 9 s on 4 vCPUs (Intel Xeon)"}, {"method": "r²SCAN+rVV10", "program": "our DFT code", "values": {"formation energy": -1.325, "cohesive energy": 3.77}, "volume_above_measured_percent": -1.7, "vCPU_hours": 0.05, "longest_run": "Our DFT code, r²SCAN+rVV10 single point (10 atoms, 320 k-points): 10 s on 4 vCPUs (Intel Xeon)"}, {"method": "SCAN", "program": "VASP 6.6.1", "values": {"formation energy": -1.186}, "volume_above_measured_percent": -0.9}, {"method": "r²SCAN+rVV10, corrected for spin–orbit coupling", "program": "our DFT code", "structure_from": "r²SCAN+rVV10", "spin_orbit_shift_from": {"formation energy": "r²SCAN+rVV10+SOC in our DFT code"}, "values": {"formation energy": -1.237}, "vCPU_hours": 0.013, "longest_run": "Our DFT code, r²SCAN+rVV10+SOC single point with band energies (10 atoms, 50 k-points, bands at 11 k-points): 3 s on 16 vCPUs (AMD EPYC)"}, {"method": "r²SCAN, corrected for spin–orbit coupling", "program": "our DFT code", "structure_from": "r²SCAN", "spin_orbit_shift_from": {"formation energy": "r²SCAN+SOC in our DFT code"}, "values": {"formation energy": -1.186}, "vCPU_hours": 0.0078, "longest_run": "Our DFT code, r²SCAN+SOC single point with band energies (10 atoms, 50 k-points, bands at 10 k-points): 7 s on 4 vCPUs (Intel Xeon)"}], "hybrid functionals": [{"method": "B3LYP", "program": "our DFT code", "values": {"formation energy": -1.155}, "volume_above_measured_percent": 3.7, "vCPU_hours": 0.23, "longest_run": "Our DFT code, B3LYP relaxation (10 atoms, 50 k-points, 5 steps): 23 s on 16 vCPUs (AMD EPYC)"}, {"method": "HSE06", "program": "our DFT code", "values": {"formation energy": -1.098}, "volume_above_measured_percent": 0.5, "vCPU_hours": 0.2, "longest_run": "Our DFT code, HSE06 relaxation (10 atoms, 50 k-points, 6 steps): 16 s on 16 vCPUs (AMD EPYC)"}, {"method": "HSE06", "program": "VASP 6.6.1", "values": {"formation energy": -1.089}, "volume_above_measured_percent": 0.7}, {"method": "HSE06+D3", "program": "our DFT code", "values": {"formation energy": -1.18}, "volume_above_measured_percent": -4.4, "vCPU_hours": 0.18, "longest_run": "Our DFT code, HSE06+D3 relaxation (10 atoms, 50 k-points, 6 steps): 16 s on 16 vCPUs (AMD EPYC)"}, {"method": "HSEsol", "program": "our DFT code", "values": {"formation energy": -1.158}, "volume_above_measured_percent": -2.3, "vCPU_hours": 0.55, "longest_run": "Our DFT code, HSEsol relaxation (10 atoms, 50 k-points, 6 steps): 92 s on 16 vCPUs (AMD EPYC)"}, {"method": "PBE0", "program": "our DFT code", "values": {"formation energy": -1.112}, "volume_above_measured_percent": 0.4, "vCPU_hours": 0.38, "longest_run": "Our DFT code, PBE0 relaxation (10 atoms, 50 k-points, 6 steps): 63 s on 16 vCPUs (AMD EPYC)"}, {"method": "r²SCAN0", "program": "our DFT code", "values": {"formation energy": -1.187}, "volume_above_measured_percent": -2.7, "vCPU_hours": 0.25, "longest_run": "Our DFT code, r²SCAN0 relaxation (10 atoms, 50 k-points, 6 steps): 25 s on 16 vCPUs (AMD EPYC)"}, {"method": "r²SCANh", "program": "our DFT code", "values": {"formation energy": -1.238}, "volume_above_measured_percent": -1.0, "vCPU_hours": 0.25, "longest_run": "Our DFT code, r²SCANh relaxation (10 atoms, 50 k-points, 6 steps): 24 s on 16 vCPUs (Intel Xeon)"}, {"method": "HSE06, corrected for spin–orbit coupling", "program": "our DFT code", "structure_from": "HSE06", "spin_orbit_shift_from": {"formation energy": "r²SCAN+SOC in our DFT code"}, "values": {"formation energy": -1.008}, "vCPU_hours": 0.17, "longest_run": "Our DFT code, HSE06+SOC single point with band energies (10 atoms, 25 k-points, bands at 2 k-points): 37 s on 16 vCPUs (AMD EPYC)"}]}, "without_a_value": [{"methods": ["AM05 in VASP"], "why": "It ran, and gave no value of this that we count. Its report says: Elemental O couldn't be calculated in AM05, so there is no formation energy."}, {"methods": ["r²SCAN-L in VASP"], "why": "Our set-up doesn't run it."}, {"methods": ["OFR2 in VASP"], "why": "Our set-up doesn't run it."}]}